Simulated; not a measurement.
{"formula": "Ba4Zn3F14", "space_group": "P-62m", "property": "Seebeck coefficient against doping and temperature", "of": {"carriers": "holes"}, "method": {"name": "Boltzmann equation at a constant relaxation time, on r²SCAN's bands with spin–orbit coupling", "program": "The DFT code and BoltzTraP2 26.3.1", "known_error": "In our only tests with gaps over 1 eV in r²SCAN, on three oxides and TiCoSb, whose gaps reach 2.2 eV, it fell short of all 14 measured coefficients, typically by a third."}, "notes": ["BoltzTraP2 interpolated the bands from 31 k-points that symmetry leaves distinct, and misses further points near the edges by about 1 meV.", "Each mass is that of one parabolic band with as many holes and the same conductivity or Seebeck coefficient.", "While one sign of carrier conducts, the coefficient depends on how the relaxation time changes with energy, and not on its length. The second set of values has scattering in proportion to the density of states, which in doped crystals missed measurements by more, nearly always falling short, and sometimes had the wrong sign.", "Doping only moves the Fermi level in the static crystal's bands, which is crude at 10²¹ per cm³. Phonon drag and polarons are left out, and whether the crystal can be so doped or so heated isn't calculated.", "The remaining notes are on the crystal's structure and ground state.", "The gap of a halide in r²SCAN is typically 25 to 35% too narrow, by our tests."], "caution": "Some of these results are doubtful; see the notes after them.", "structure": {"cell": {"a": 7.09, "c": 7.428}, "sites": [["Ba", "2c", "1/3", "2/3", 0], ["Ba", "2e", 0, 0, 0.2431], ["Zn", "3g", 0.4729, 0, 0.5], ["F", "2d", "1/3", "2/3", 0.5], ["F", "3f", 0.73, 0, 0], ["F", "3g", 0.7503, 0, 0.5], ["F", "6i", 0.3947, 0, 0.2477]], "relaxed_in": "r²SCAN", "starting_structure": "a guess, made by putting other elements into another crystal's structure, and relaxing or resizing it with learned potentials"}, "values": {"net_doping_per_cm3": [1e+18, 1e+19, 1e+20, 1e+21], "seebeck_coefficient_microvolt_per_K": {"300 K": [895, 697, 499, 302], "600 K": [919, 720, 522, 319], "900 K": [908, 710, 511, 307]}, "seebeck_coefficient_with_scattering_by_density_of_states_microvolt_per_K": {"300 K": [970, 772, 573, 367], "600 K": [938, 740, 541, 335], "900 K": [917, 719, 520, 315]}, "seebeck_coefficient_by_axis_microvolt_per_K": {"a": {"300 K": [904, 705, 507, 310], "600 K": [921, 723, 524, 321], "900 K": [909, 711, 512, 308]}, "c": {"300 K": [755, 556, 357, 147], "600 K": [769, 570, 371, 164], "900 K": [791, 598, 400, 199]}}, "conductivity_over_relaxation_time_1e18_per_ohm_m_s": {"300 K": [0.00045, 0.0045, 0.045, 0.46], "600 K": [0.00072, 0.0072, 0.073, 0.76], "900 K": [0.0009, 0.009, 0.09, 0.94]}, "conductivity_over_relaxation_time_by_axis_1e18_per_ohm_m_s": {"a": {"300 K": [0.00064, 0.0064, 0.064, 0.66], "600 K": [0.0011, 0.011, 0.11, 1.1], "900 K": [0.0013, 0.013, 0.13, 1.4]}, "c": {"300 K": [7.7e-05, 0.00077, 0.0076, 0.065], "600 K": [3.6e-05, 0.00036, 0.0036, 0.031], "900 K": [2.4e-05, 0.00024, 0.0024, 0.021]}}, "fermi_level_below_the_valence_band_top_eV": {"300 K": [-0.21, -0.15, -0.09, -0.03], "600 K": [-0.44, -0.33, -0.21, -0.08], "900 K": [-0.68, -0.5, -0.32, -0.13]}, "conductivity_mass_in_electron_masses": {"300 K": [62, 62, 62, 61], "600 K": [39, 39, 39, 37], "900 K": [31, 31, 31, 30]}, "seebeck_mass_in_electron_masses": {"300 K": [22, 22, 22, 22], "600 K": [13, 13, 13, 13], "900 K": [8.3, 8.3, 8.2, 7.8]}, "highest_power_factor_over_relaxation_time_1e10_W_per_m_K2_s": {"300 K": 4.2, "600 K": 7.8, "900 K": 8.9}, "doping_at_that_power_factor_per_cm3": {"300 K": 1e+21, "600 K": 1e+21, "900 K": 1e+21}, "seebeck_coefficient_at_that_power_factor_microvolt_per_K": {"300 K": 302, "600 K": 319, "900 K": 307}, "gap_of_these_bands_eV": 5.7}, "ground_state": {"method": "r²SCAN", "program": "dft", "energy_above_hull_meV_per_atom": 16, "magnetic_order": "none"}, "notes_on_the_results": {"notes": ["The holes are so heavy that they may hop rather than move in bands, which the calculation assumes.", "The bands have a gap of 5.70 eV, against a gap of 5.71 eV without spin–orbit coupling.", "Within 0.3 eV of their top, the valence bands have maxima at A (one valley) and at A (one valley, 0.03 eV lower). Valleys with a barrier of under 15 meV between them count as one.", "The values without an axis are for grains of all orientations side by side. It can conduct under 5% as well along c as it does at best, so the coefficient there is of little use.", "The highest power factor is sought among the dopings of 10¹⁷ to 10²¹ per cm³ that give the coefficient the carriers' own sign, and leave the Fermi level within 0.5 eV of the gap. At 300, 600 and 900 K it is still rising at one of those limits."]}, "run_times": {"this_property": ["r²SCAN+SOC single point with band energies, 2 runs (21 atoms, 48 k-points): 16 s (bands at 18 k-points) and 33 s (bands at 41 k-points) on 16 vCPUs (AMD EPYC).", "BoltzTraP2, band interpolation and Boltzmann transport (21 atoms, 32 bands, 31 irreducible k-points): 7 s on 4 vCPUs (AMD EPYC).", "BoltzTraP2, band interpolation and search for valleys (21 atoms, 32 bands, 31 irreducible k-points): 2 s on 4 vCPUs (AMD EPYC).", "Together these used 14 vCPU-minutes."]}}